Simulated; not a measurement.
{"formula": "ScNi2Cu", "space_group": "P4/mmm", "property": "relaxed structure and formation energy", "method": {"name": "r²SCAN", "program": "dft", "known_error": "On alloys and other crystals with few anions or none in our tests, it missed measured formation enthalpies by 0.05 eV per atom and volumes by 1.5% on average. Its competing phases and elements may have used any of our builds. Put on one zero, their energies agreed within 0.13 meV per atom in nine of ten, but about one magnetic run in fifty ended in another state."}, "notes": ["A learned potential took the relaxation's first steps, and DFT finished it. No distortion of lower symmetry was looked for, except any that an order of spins or orbitals brings, so the crystal may be unstable against one.", "The hull is built from a list of measured and predicted phases of these elements, in the same method. Most of those were relaxed by a learned potential and then loosely by DFT, which in a few left the potential's cell as it was.", "In our tests the cohesive energies of 22 transition metals missed by 0.4 eV per atom on average, and a compound carries its elements' errors in proportion.", "The states at the Fermi level are averaged over about 0.1 eV.", "The formation energy is relative to hcp Sc (ferromagnetic in r²SCAN, unlike the real metal; the moments lower that metal by about 40 meV per Sc atom), ferromagnetic fcc Ni and fcc Cu."], "structure": {"cell": {"a": 3.796, "c": 3.537}, "sites": [["Sc", "1a", 0, 0, 0], ["Ni", "2e", 0, 0.5, 0.5], ["Cu", "1c", 0.5, 0.5, 0]], "relaxed_in": "r²SCAN", "before_relaxation": {"source": "a calculated one from the Alexandria database", "space_group": "P4/mmm", "cell": {"a": 3.842, "c": 3.565}, "sites": [["Sc", "1a", 0, 0, 0], ["Ni", "2e", 0, 0.5, 0.5], ["Cu", "1c", 0.5, 0.5, 0]]}}, "values": {"formation_energy_eV_per_atom": -0.318, "energy_above_hull_meV_per_atom": 50, "cohesive_energy_eV_per_atom": 4.62, "band_gap_eV": 0.0, "states_at_fermi_level_per_eV_per_atom": 0.29, "unenhanced_sommerfeld_coefficient_mJ_per_K2_per_mol_of_atoms": 0.68, "density_g_per_cm3": 7.36, "volume_Å3_per_atom": 12.74, "magnetic_order": "none", "dimensions_of_bonding": 3, "is_polar": false, "nearest_neighbours_Å": {"Ni–Cu": 2.59, "Sc–Ni": 2.59}, "neighbours": {"Sc": "8 Ni at 2.59 Å and 4 Cu at 2.68 Å [cuboctahedron]", "Ni": "4 Sc at 2.59 Å, 4 Cu at 2.59 Å and 4 Ni at 2.68 Å [cuboctahedron]", "Cu": "8 Ni at 2.59 Å and 4 Sc at 2.68 Å [cuboctahedron]"}, "shortest_distances_of_other_pairs_Å": {"Sc–Sc": 3.54, "Cu–Cu": 3.54}, "lowest_mixture_of_other_formulas": [{"formula": "Sc2Ni3Cu4", "space_group": "Fmmm", "share_of_atoms": 0.5, "formation_energy_eV_per_atom": -0.309, "structure_is_from": "Alexandria"}, {"formula": "Sc3Ni8Cu", "space_group": "R3m", "share_of_atoms": 0.333, "formation_energy_eV_per_atom": -0.396, "structure_is_from": "OQMD"}, {"formula": "ScNi2", "space_group": "Fd-3m", "share_of_atoms": 0.167, "formation_energy_eV_per_atom": -0.488, "structure_is_from": "the Materials Project"}], "energy_above_that_mixture_meV_per_atom": 50}, "notes_on_the_results": {"notes": ["Another structure of this formula, one built by analogy in space group Fm-3m, lies 66 meV per atom above the crystal.", "No lower state came from starting with parallel spins.", "Its electrons could fill whole bands, but these overlap the next by at least 1.88 eV."]}, "run_times": {"relaxation_and_ground_state": ["The learned potential PET-OMat, first guess at the structure, which DFT may not use (4 atoms): 10 s on 4 vCPUs (AMD EPYC).", "r²SCAN single point, 4 runs (4 atoms): from 4 s (588 k-points, light settings) to 7 s (588 k-points, spin-polarised, light settings) on 4 vCPUs (AMD EPYC), summing to 24 s.", "r²SCAN relaxation (4 atoms, 686 k-points, 6 steps): 12 s on 4 vCPUs (AMD EPYC).", "r²SCAN relaxation (4 atoms, 4,056 k-points, 5 steps): 10 s on 16 vCPUs (AMD EPYC).", "r²SCAN single point with band energies (4 atoms, 864 k-points, bands at 356 k-points): 12 s on 4 vCPUs (AMD EPYC).", "Together these used 6.5 vCPU-minutes."]}}